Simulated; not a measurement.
{"formula": "AuIn5Te8", "space_group": "C2", "property": "electric field gradients and quadrupole couplings", "method": {"name": "r²SCAN+rVV10", "program": "dft", "known_error": "These runs use's own PAW data, which differ from the ground state's."}, "notes": ["The gradients are for atoms at rest. Vzz is the tensor's principal value of largest size. A coupling is the size of eQVzz/h, for the isotope's tabulated quadrupole moment Q (Stone, IAEA, INDC(NDS)-0833, 2021). A site's number counts its element's sites in the structure's order.", "Spin–orbit coupling is left out, which can move the gradients at and beside Au, In and Te. In our tests it moved some heavy elements' by next to nothing, and Bi's in Bi₂Se₃ by over half.", "The remaining notes are on the crystal's structure and ground state.", "The ground state's two gaps alone don't show whether spin–orbit coupling has inverted the bands.", "Without spin–orbit coupling, a narrow gap in r²SCAN+rVV10 of a compound of Sb, Te, Hg or Tl can be too wide as well as too narrow.", "With spin–orbit coupling a gap in r²SCAN+rVV10 is usually too narrow, unless the bands are inverted, so it needn't be nearer the real one than the gap without."], "caution": "Some of these results are doubtful; see the notes after them.", "structure": {"cell": {"a": 8.832, "b": 12.441, "c": 8.834, "beta": 90.15}, "sites": [["Au", "2a", 0, 0, 0], ["In", "2a", 0, 0.485, 0], ["In", "2b", 0, 0.0086, 0.5], ["In", "2b", 0, 0.4952, 0.5], ["In", "4c", 0.2367, 0.2466, 0.2431], ["Te", "4c", 0.0194, 0.6331, 0.2474], ["Te", "4c", 0.034, 0.1334, 0.7575], ["Te", "4c", 0.2396, 0.8619, 0.0261], ["Te", "4c", 0.2453, 0.8603, 0.4751]], "relaxed_in": "r²SCAN+rVV10", "starting_structure": "a guess, made by putting other elements into another crystal's structure, and relaxing or resizing it with learned potentials"}, "values": {"sites": {"Au": {"Vzz_1e21_V_per_m2": 2.47, "asymmetry": 0.07, "Vzz_axis": "at 80° to its shortest bond (to Te)", "isotope": "197Au", "quadrupole_coupling_size_MHz": 32.6, "highest_NQR_line_MHz": 16.3}, "In1": {"Vzz_1e21_V_per_m2": 7.0, "asymmetry": 0.94, "isotope": "115In", "quadrupole_coupling_size_MHz": 131, "highest_NQR_line_MHz": 20.1}, "In2": {"Vzz_1e21_V_per_m2": 6.92, "asymmetry": 0.9, "isotope": "115In", "quadrupole_coupling_size_MHz": 129, "highest_NQR_line_MHz": 20.1}, "In3": {"Vzz_1e21_V_per_m2": 0.86, "asymmetry": 0.03, "isotope": "115In", "quadrupole_coupling_size_MHz": 16.0, "highest_NQR_line_MHz": 2.66}, "In4": {"Vzz_1e21_V_per_m2": 6.76, "asymmetry": 0.97, "isotope": "115In", "quadrupole_coupling_size_MHz": 126, "highest_NQR_line_MHz": 19.4}, "Te1": {"Vzz_1e21_V_per_m2": -22.6, "asymmetry": 0.23}, "Te2": {"Vzz_1e21_V_per_m2": -29.7, "asymmetry": 0.4}, "Te3": {"Vzz_1e21_V_per_m2": -32.3, "asymmetry": 0.31}, "Te4": {"Vzz_1e21_V_per_m2": -22.7, "asymmetry": 0.25}}}, "ground_state": {"method": "r²SCAN+rVV10", "program": "dft", "energy_above_hull_meV_per_atom": 0, "magnetic_order": "none"}, "notes_on_the_results": {"notes": ["By Löwdin's projections in the DFT code, Au's d orbitals hold 9.79 electrons, and dxy + dx²−y² − (dxz + dyz)/2 − dz² is −0.01, with z along the axis of Vzz. These counts move charge from anions to cations, so they compare only between sites with like neighbours, and to about 0.03 electron. A positive imbalance makes Vzz more positive, but uneven p orbitals, which aren't counted, often outweigh it.", "The gradient at Au is less sure than the known error says. Those of linear gold(I) were 11 to 38% too small, and those of square-planar gold(III) up to 1.9 mm/s off, most of all where the measured one is near zero.", "Where the asymmetry is near 1, Vzz's sign and axis say little."]}, "run_times": {"this_property": ["r²SCAN+rVV10 single point with electric field gradients (14 atoms, 72 k-points): 41 s on 4 vCPUs (Intel Xeon).", "r²SCAN+rVV10 single point (14 atoms, 72 k-points): 42 s on 16 vCPUs (AMD EPYC).", "Together these used 14 vCPU-minutes."]}}